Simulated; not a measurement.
{"formula": "Ba6NiAu3", "space_group": "P2_1/c", "property": "Bader charges", "method": {"name": "r²SCAN, with Bader's analysis of the density", "program": "our DFT code", "known_error": "In our tests on over 100 crystals, our DFT code's and VASP's mean charges of an element differed by 0.01 e in the median, and by about 0.3 e at most, in perchlorates, where our DFT code's match a calculation with all the electrons."}, "notes": ["Sites are numbered by element in the order of the structure's list, and are given only where an element's atoms differ by 0.05 e or more.", "A Bader charge is not an oxidation state: in a salt it's usually smaller, and in an alloy it also counts how the atoms share the space.", "Our own script averages the atoms' charges, and gives any maximum of the density on a bond between two like atoms of a non-metal or metalloid to those atoms.", "Electrons between the atoms, as in an electride, count as an atom's unless the density has a maximum there.", "The values leave out spin–orbit coupling."], "values": {"mean_charges_e": {"Ba": 1.03, "Ni": -1.52, "Au": -1.55}, "charges_of_unlike_sites_e": {"Au1": -1.48, "Au2": -1.58}, "mean_basin_volumes_Å3": {"Ba": 36.0, "Ni": 36.6, "Au": 48.3}}, "structure": {"cell": {"a": 7.881, "b": 8.596, "c": 14.092, "beta": 123.58}, "sites": [["Ba", "4e", 0.0892, 0.051, 0.2423], ["Ba", "4e", 0.2465, 0.689, 0.0757], ["Ba", "4e", 0.3818, 0.1734, 0.0714], ["Ni", "2a", 0, 0, 0], ["Au", "2d", 0.5, 0, 0.5], ["Au", "4e", 0.3021, 0.1082, 0.7521]], "relaxed_in": "r²SCAN", "starting_structure": "a calculated one from the Alexandria database"}, "ground_state": {"method": "r²SCAN", "program": "our DFT code", "energy_above_hull_meV_per_atom": 59, "magnetic_order": "none"}, "run_times": {"this_property": ["Our DFT code, r²SCAN single point with Bader charges (20 atoms, 120 k-points): 34 s on 16 vCPUs (AMD EPYC)."]}}